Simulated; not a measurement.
{"step": "Mo(PF3)6* → Mo(PF3)5* + PF3*", "face": "tetragonal MoSi₂(110)", "about": "Part of a network of reactions for the thermal atomic layer deposition of MoSi2 on itself. The slab was cut from the crystal at rev-vdW-DF2's lattice (a = 3.215, c = 7.867 Å), and is 6.8 Å thick, with its lowest 50% of atoms held and Mo and Si outermost. In rev-vdW-DF2 its surface energy is 8% above that of the lowest face that was tried, (112), at chemical potentials midway between those of the film's equilibria with its two neighbouring solids. In rev-vdW-DF2's tests of this slab with Cl, CO and an adatom, a finer k-mesh than the energies' moved an energy of adsorption by up to 0.005 eV (0.2%), a wider cell (where the site was the same) by 0.007 eV (0.3%), and more held layers by 0.04 eV (2.1%), where the percentages are of those energies' mean size. The film is taken to be this form of the crystal, though it may grow in another, or be amorphous.", "method": "Plane-wave PAW DFT in our DFT code. rev-vdW-DF2 made the structures and vibrations, from starts that learned potentials proposed, and r²SCAN+rVV10, optB88-vdW and RPBE are single points on those structures. optB88-vdW is close kin to rev-vdW-DF2, so their agreement shows little, and RPBE has no dispersion, so it binds large fragments too weakly. A star marks what is adsorbed. Each fragment is alone in its cell on a clean face, where a film that grows is crowded and rough. Energies are electronic, with no zero-point energy unless they say so. The slab is Mo36Si72, with its lowest 54 atoms held, in a cell of 1.61 nm² by 27.5 Å, with a dipole correction. Its k-mesh is 2×2 shifted for structures and 3×3 shifted for energies, which are extrapolated from a Gaussian smearing of 0.2 eV. Each energy had a search for lower electronic states. rev-vdW-DF2's also tested for a magnet, and the other methods have spin only where it found one. Wavenumbers are with the slab held still, so by the reduced mass the stretch of a bond to one of its atoms is too low, by up to about half where that atom is much the lighter. Reactants and products are each at their lowest found, and apart, from runs that aren't among those timed here. For a metal complex that any cycle doses, a whole silane, H2, O2, O3 and N2O, that is only among the forms in which it lands from the gas. Free molecules and solids were relaxed in rev-vdW-DF2 too, in cells and meshes of their own, and each method has one cutoff for them and the slab. Atoms count as bonded within 1.22 times the sum of their covalent radii plus 0.1 Å, and hollows of different stacking aren't told apart.", "search": "The learned potential PET-MAD began 18 scans and 40 guesses with the bonds half made, and refined the lowest, which it also tried at 24 other places. Another learned potential climbed from 32 copies of the lowest tops. DFT tried 4 of the lowest paths, and a lower one may exist. Moves between sites and conformers are taken to be faster than the step. One calculator jumped between all these structures, which is the likely cause of any warning on its trajectory's energy.", "known_errors": ["Against 15 barriers of small molecules on Ru, Rh, Ir and NiAl, derived from measurements (three are those of functionals that match molecular beams, one of them RPBE), the mean absolute error was 0.41 eV (46% of the mean size) in rev-vdW-DF2, 0.50 (55%) in r²SCAN+rVV10, 0.35 (39%) in optB88-vdW and 0.16 (18%) in RPBE. On average rev-vdW-DF2 put the 7 from the gas 0.56 eV (77%) too low, the 5 splittings on the surface 0.29 eV (31%) too low and the 3 recombinations 0.28 eV (22%) too high. In rev-vdW-DF2, 29 differences between them of over 0.2 eV (0.87 on average) were 58% off, and 86% had the right sign. So rev-vdW-DF2 missed our pass mark (0.2 eV and 25%, with differences under 50% off and 85% right in sign). RPBE met it. Trends between faces are barely tested. No measured case had a halogen, a precursor or a large ligand, or was on Mo or a silicide.", "In all 26 whole reactions that were checked against tabulated enthalpies (of metal halides, carbonyls and RuO₄), all four methods put the way from the gaseous precursor to the film too far uphill, by a mean 1.6 to 1.9 eV a molecule (47% to 57% of the mean size). Their spread doesn't show this error, and how it's shared among the steps is unknown.", "A random 162 steps were searched again on PET-MAD alone, about three times as hard and from another seed. In rev-vdW-DF2 its top was over 0.1 eV lower (about 14% of a typical barrier) in 24, and that much higher in 11. Only 10 of the lower ones were converged saddles that lead to the products, and those were at most 0.5 eV lower.", "As a test of the program alone, VASP made r²SCAN+rVV10 single points on the same structures for 1099 steps of smaller fragments without spin. Its barriers differed from our DFT code's by a mean 0.004 eV (0.6% of their mean size), and by at most 0.03."], "outcome": "On the lowest proposed path DFT couldn't converge this step's saddle, so the barrier is only an estimate, which may be too high or too low. The top is no stationary point: DFT relaxed it with its reacting coordinates held where PET-MAD's path was highest, and with springs on any other bond within the adsorbate that was about to part. ", "reaction_energy_eV": {"rev-vdW-DF2": -1.54, "r²SCAN+rVV10": -1.57, "optB88-vdW": -1.5, "RPBE": -0.16, "signs": "agree"}, "in_rev-vdW-DF2": {"apart": {"Mo(PF3)6*": "no bond to the slab", "Mo(PF3)5*": "Mo to 1 Si; F to 1 Mo (×2)", "PF3*": "P to 1 Mo"}, "at_the_top": {"bonds_to_the_slab_Å": {"F2–Mo(s)": [2.54], "F10–Mo(s)": [2.52], "F24–Mo(s)": [2.46]}, "own_bonds_Å": {"F2–P3": 1.64, "P3–F4": 1.6, "P3–F5": 1.59, "Mo1–P7": 2.38, "F6–P7": 1.57, "P7–F8": 1.59, "P7–F9": 1.58, "Mo1–P11": 2.31, "F10–P11": 1.65, "P11–F12": 1.58, "P11–F13": 1.59, "Mo1–P15": 2.38, "F14–P15": 1.59, "P15–F16": 1.57, "P15–F17": 1.57, "Mo1–P19": 2.25, "F18–P19": 1.59, "P19–F20": 1.58, "P19–F21": 1.58, "Mo1–P23": 2.31, "F22–P23": 1.59, "P23–F24": 1.65, "P23–F25": 1.58}, "bader_charge_e": -0.62, "bader_charges_e": {"Mo1": 0.57, "F2": -0.82, "P3": 2.31, "F4": -0.79, "F5": -0.8, "F6": -0.79, "P7": 2.24, "F8": -0.8, "F9": -0.79, "F10": -0.83, "P11": 2.1, "F12": -0.79, "F13": -0.81, "F14": -0.8, "P15": 2.24, "F16": -0.79, "F17": -0.78, "F18": -0.8, "P19": 2.21, "F20": -0.79, "F21": -0.79, "F22": -0.81, "P23": 2.09, "F24": -0.83, "F25": -0.79}, "work_function_eV": {"clean": 4.45, "with_it": 5.07}, "d_band_centre_of_the_bonded_atoms_when_clean_eV": -0.11, "largest_move_of_a_slab_atom_Å": 0.03, "wavenumbers_cm-1": "26i 13 16 17 20 21 32 34 36 41 51 54 60 66 71 73 78 81 84 93 93 97 102 111 164 168 170 186 189 198 205 205 209 213 219 222 304 309 313 319 328 332 343 345 351 357 359 370 381 385 398 438 467 470 478 485 507 604 615 673 762 773 782 783 791 796 801 803 806 810 821 822 846 854 877"}}, "notes": ["Mo(PF3)6* is taken as it lands from the gas, with no full bond from its Mo to the slab. A form with one may be much lower, and may be the one in which it lands on another face.", "Whatever has over nine atoms other than H is in a wider cell than the rest. Each energy is taken against its own cell's clean slab.", "In RPBE the reactant lies above the free molecule at this structure, so that method's rates here mean little."], "run_times": ["a search for a fragment's poses with the learned potential PET-MAD (133 atoms): 1,036 s on 16 vCPUs (AMD EPYC).", "a search for a step's saddles with the learned potential PET-MAD (133 atoms): 3,994 s on 16 vCPUs (AMD EPYC).", "rev-vdW-DF2 search for a saddle and its ends in our DFT code, with the learned potential PET-MAD choosing the steps, 2 runs (133 atoms): 433 to 9,895 s each on 16 vCPUs (Intel Xeon).", "rev-vdW-DF2 relaxation of a slab in our DFT code (108 atoms): 53 s on 16 vCPUs (Intel Xeon).", "rev-vdW-DF2 single point on a slab in our DFT code, with a search for lower electronic states, 3 runs (108 to 133 atoms): 44 to 1,613 s each on 16 vCPUs (Intel Xeon).", "r²SCAN+rVV10 single point on a slab in our DFT code, with a search for lower electronic states, 2 runs (108 to 133 atoms): 372 to 384 s each on 16 vCPUs (AMD EPYC, Intel Xeon).", "optB88-vdW single point on a slab in our DFT code, with a search for lower electronic states, 2 runs (108 to 133 atoms): 124 to 288 s each on 16 vCPUs (Intel Xeon).", "RPBE single point on a slab in our DFT code, with a search for lower electronic states, 2 runs (108 to 133 atoms): 80 to 115 s each on 16 vCPUs (AMD EPYC, Intel Xeon).", "searches for saddles and their ends with a learned potential, and not DFT (133 atoms): 38 s on one shared H100.", "rev-vdW-DF2 force constants of an adsorbate by finite differences in our DFT code, 5 runs (133 atoms): 573 to 1,607 s each on 16 vCPUs (AMD EPYC, Intel Xeon)."]}